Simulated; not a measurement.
{"formula": "C3H8ClNO2", "space_group": "P2_1/c", "property": "effective masses", "method": {"name": "r²SCAN+rVV10 without spin–orbit coupling or phonons, as the bare bands' conductivity masses, averaged over each edge's carriers at 300 K", "program": "The DFT code and BoltzTraP2 26.3.1"}, "notes": ["A carrier's mass is the harmonic mean over directions.", "The distance to the next band is the least at one k-point, among the states within 0.1 eV of the edge.", "Values are capped at 50 mₑ. A heavier mass is only rough, and the interpolation's noise can make it far too light.", "Coordinates of k are in the reciprocal axes of the conventional cell.", "The remaining notes are on the crystal's structure and ground state.", "In a crystal of molecules, the gap in r²SCAN+rVV10 was typically 35 to 45% narrower than by G₀W₀ in our tests."], "caution": "Some of these results are doubtful; see the notes after them.", "structure": {"cell": {"a": 8.263, "b": 12.43, "c": 5.464, "beta": 100.91}, "sites": [["C", "4e", 0.0888, 0.1297, 0.3101], ["C", "4e", 0.1832, 0.6151, 0.1166], ["C", "4e", 0.2011, 0.0971, 0.1368], ["H", "4e", 0.1272, 0.6096, 0.9201], ["H", "4e", 0.1481, 0.1197, 0.9458], ["H", "4e", 0.2327, 0.6957, 0.159], ["H", "4e", 0.219, 0.0101, 0.1431], ["H", "4e", 0.2792, 0.5548, 0.1675], ["H", "4e", 0.3565, 0.2307, 0.2051], ["H", "4e", 0.4207, 0.1265, 0.3913], ["H", "4e", 0.438, 0.126, 0.0851], ["O", "4e", 0.0617, 0.5917, 0.2691], ["O", "4e", 0.1319, 0.1812, 0.5], ["N", "4e", 0.3635, 0.148, 0.2111], ["Cl", "4e", 0.4614, 0.6164, 0.7353]], "relaxed_in": "r²SCAN+rVV10", "starting_structure": "a measured one from the Crystallography Open Database"}, "values": {"electron_mass_mₑ": 4.9, "electron_masses_by_direction_mₑ": {"at 4° from the normal to the ab plane": 2.8, "along b": 6.7, "at 4° from a": 8.7}, "electron_density_of_states_mass_mₑ": 6.6, "effective_density_of_conduction_states_at_300_K_per_cm3": 4.2e+20, "conduction_bottom_at": "near k = (0.07, 0.02, 0.38)", "distance_to_the_next_conduction_band_eV": 0.0, "hole_mass_mₑ": 4.1, "hole_masses_by_direction_mₑ": {"along b": 2.3, "along c": 3.4, "normal to the bc plane": "over 50"}, "hole_density_of_states_mass_mₑ": 5.3, "effective_density_of_valence_states_at_300_K_per_cm3": 3.1e+20, "valence_top_at": "Γ", "distance_to_the_next_valence_band_eV": 0.03}, "ground_state": {"method": "r²SCAN+rVV10", "program": "dft", "energy_above_hull_meV_per_atom": 162, "magnetic_order": "none"}, "notes_on_the_results": {"notes": ["Holes, whose edge lies at Γ: 2.33 mₑ along b, 3.39 along c and 630 normal to the bc plane, with a harmonic mean of 4.13. Their density-of-states mass, with all bands and valleys, is 5.34 mₑ. At the edge's own wavevector, the next band lies 0.22 eV lower. Among the states within 0.1 eV of the edge, that vertical distance falls to about 0.03 eV.", "A check of the slopes at some points suggests that the interpolation makes the holes about 8% too heavy.", "The remaining notes are on the crystal's structure and ground state.", "Its volume ends 5% smaller than in the measured structure from which it began. The calculation leaves out thermal and zero-point expansion.", "Another structure of this formula, a measured one (COD 5000112) in space group P2_12_12_1, made of separate Cl and C₃H₈O₂N groups whose atoms are bonded differently, lies 42 meV per atom below the crystal."], "on_the_method": {"known_error": "We have no test on crystals of molecules or on bands as narrow as its electrons' and holes', whose masses depend strongly on the functional, and whose real carriers often hop as small polarons."}}, "run_times": {"this_property": ["r²SCAN+rVV10 single point with band energies, 7 runs (60 atoms, 24 k-points): from 8 s (bands at 2 k-points) to 45 s (bands at 262 k-points) on 16 vCPUs (AMD EPYC), summing to 3.5 min.", "BoltzTraP2, band interpolation and Boltzmann transport (60 atoms, 12 bands, 625 irreducible k-points): 24 s on 4 vCPUs (AMD EPYC).", "Together these used 58 vCPU-minutes."]}}